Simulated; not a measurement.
{"formula": "Pd8PtIn2", "space_group": "C2/m", "property": "optical response and colour of a metal", "method": {"name": "r²SCAN", "program": "dft", "known_error": "In our tests on 21 metals, its reflectance near 633 nm missed the measured one by 4 percentage points in the median, but by 19 to 28 in copper, TiN and AuAl₂, and in an earlier test by 38 in VN."}, "notes": ["The spectrum is that of independent particles, without local fields or spin–orbit coupling. The free electrons' damping isn't calculated, but taken as 0.1 eV. The transitions between bands are smeared by 0.1 eV, and their lifetimes, which would smooth peaks and dips, are left out.", "A reflectance is a flat surface's at normal incidence, and the colour is that of its mirror reflection in daylight. They and ε are means over polarisations. The film is free-standing and has that mean ε, and the sunlight is AM1.5G. The sphere is far smaller than the wavelength, and a value for a range is a mean over photon energy.", "The lowest plasmon is taken as the first energy at which ε₁ rises through zero with an ε₂ under 2, or under 5 if that zero is sharp."], "values": {"unscreened_plasma_energy_of_free_electrons_eV": 4.13, "least_unscreened_plasma_energy_over_polarisations_eV": 3.55, "polarisation_of_plasmon_and_onset": "in the direction in which the crystal conducts best", "lowest_plasmon_eV": null, "interband_onset_eV": null, "reflectance_percent": {"450 nm": 57, "550 nm": 61, "633 nm": 64, "650 nm": 65}, "permittivity_at_633_nm": {"ε1": -9.6, "ε2": 18}, "interband_ε2": {"0.5 eV": 104, "0.75 eV": 62, "1 eV": 42, "1.25 eV": 31, "1.5 eV": 25, "2 eV": 18, "3 eV": 10, "5 eV": 5.4}, "plasmonic_quality_−ε1/ε2_at_633_nm": 0.52, "colour_CIELAB": {"L*": 83, "a*": 1, "b*": 4, "C*": 4}, "sunlight_absorbed_by_an_opaque_piece_percent": 32, "daylight_through_a_10_nm_film_percent": 26, "width_of_hyperbolic_range_eV": 0.0, "absorption_of_a_small_sphere_in_water_um2_per_um3": {"400 to 700 nm": 19, "700 to 1350 nm": 4.2}, "mean_interband_ε2_from_800_to_2500_nm": 47}, "structure": {"cell": {"a": 14.145, "b": 4.053, "c": 6.34, "beta": 107.4}, "sites": [["Pd", "4i", 0.0937, 0, 0.4514], ["Pd", "4i", 0.1752, 0, 0.9103], ["Pd", "4i", 0.3582, 0, 0.8097], ["Pd", "4i", 0.4603, 0, 0.2695], ["Pt", "2a", 0, 0, 0], ["In", "4i", 0.2803, 0, 0.343]], "relaxed_in": "r²SCAN", "starting_structure": "a calculated one from the Alexandria database"}, "ground_state": {"method": "r²SCAN", "program": "dft", "energy_above_hull_meV_per_atom": 50, "magnetic_order": "none"}, "notes_on_the_results": {"notes": ["The free electrons' plasma energy is 4.13 eV (4.4 at 41° from c, 4.4 along b and 3.5 at 23° from a). The plasmon is given for light polarised in the direction in which the crystal conducts best. That polarisation's ε₁ first rises through zero at 6.93 eV, but with an ε₂ of 3.6 that is too damped to count as a plasmon. With such a loss a zero counts only if its width is under a fifth of its energy, and this one's width is more than that energy. That polarisation has no plasmon up to 24 eV.", "For light polarised in the direction in which the crystal conducts best, the ε₂ of the transitions between bands is already over 1 at 0.3 eV, the lowest energy that is looked at, so no onset is given.", "The absorption of a small sphere of it in water has no strong, clear peak between 0.5 and 5 eV, but rises to 78 μm² per μm³ by 5 eV. The sphere's plasmon needs ε₁ near −3.5 and a small ε₂.", "From 6.93 eV to 7.45 eV, ε₁ is negative for one polarisation and positive for another, and that is the widest of several such stretches. But to count as hyperbolic it has to be larger in size than ε₂ in both, and no such range is 0.05 eV wide. Within that stretch it comes nearest at 7.23 eV, where ε is −0.14 + 3.7i at 23° from c and 0.13 + 3.3i at 40° from a."]}, "run_times": {"this_property": ["r²SCAN single point with independent-particle optics (11 atoms, 384 k-points, 193 bands, k·p interpolation between the k-points): 3.9 min on 16 vCPUs (Intel Xeon)."]}}